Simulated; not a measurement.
{"step": "Ti(CH3)Cl3* → Ti(CH3)Cl2* + Cl*", "covered_by": "Al*, 24 in the cell, or 17.5 a nm²", "face": "γ-TiAl(110)", "about": "Part of a network of reactions for the thermal atomic layer deposition of TiAl on itself. The slab was cut from the crystal at rev-vdW-DF2's lattice (a = 2.808, c = 4.064 Å), and is 8.4 Å thick, with its lowest 57% of atoms held and Al outermost. Its indices are those of the usual four-atom cell, whose a is √2 times that one. In rev-vdW-DF2 it had the lowest surface energy, by only 1 to 3%, of 8 endings of 5 low-index faces that aren't polar, each in its smallest cell, at chemical potentials midway between those of the film's equilibria with its two neighbouring solids. In rev-vdW-DF2's tests of this slab with Cl, CO and an adatom, a finer k-mesh than the energies' moved an energy of adsorption by up to 0.02 eV (1.3%), a wider cell (where the site was the same) by 0.02 eV (1.4%), and more held layers by 0.09 eV (6.0%), where the percentages are of those energies' mean size. The film is taken to be this form of the crystal, though it may grow in another, or be amorphous. The clean slab has no moment in rev-vdW-DF2, but r²SCAN+rVV10 has a magnetic state that is 5 meV an atom lower, which isn't used.", "method": "Plane-wave PAW DFT in our DFT code. rev-vdW-DF2 made the structures and vibrations, from starts that learned potentials proposed, and r²SCAN+rVV10, optB88-vdW and RPBE are single points on those structures. optB88-vdW is close kin to rev-vdW-DF2, so their agreement shows little. RPBE has no dispersion, so it binds large fragments too weakly, to the slab and to each other. A star marks what is adsorbed. Energies are electronic, with no zero-point energy unless they say so. PET-MAD ran with D3 dispersion. The slab is Al48Ti36, with its lowest 48 atoms held, in a cell of 1.37 nm² by 30 Å, with a dipole correction. Its k-mesh is 2×2 shifted for structures and 3×3 for energies, which are extrapolated from a Gaussian smearing of 0.2 eV. Each energy had a search for lower electronic states. rev-vdW-DF2's also tested for a magnet, and the other methods have spin only where it found one. In a bond or a structure the slab's atoms are marked (s) and the layer's (l), and z is from the slab's highest atom under the layer alone. Atoms count as bonded within 1.22 times the sum of their covalent radii plus 0.1 Å, and hollows of different stacking aren't told apart. Wavenumbers are with the slab held still, so by the reduced mass the stretch of a bond to one of its atoms is too low, by up to about half where that atom is much the lighter. The layer is held still too, so the stretch of a heavy atom's bond to one of its light atoms can be several times too low. The layer serves as the surface. Its atoms stay near their places in the lowest arrangement found in which all touch the slab, and none of the slab's moves by over about 1.8 Å. Each energy is taken against that layer alone. Whatever the equation names is added to the whole layer. Whether such a layer would form, or last at a process's temperature, isn't tested here. Each reactant and product is at its lowest found, in a cell of its own with the whole layer. But Ti(CH3)Cl3* was sought by landing the free molecule, so a lower form may lie behind a barrier. A path may pass through such a form, and the values still count from the given one.", "the_layer_alone_in_rev-vdW-DF2": {"copies_by_their_bonds": {"Al to 4 Al and 1 Ti": 12, "Al to 1 Al": 12}, "contacts_of_bonding_length_between_copies": {"Al–Al": 72}}, "search": "The learned potential PET-MAD began 18 scans and 40 guesses with the bonds half made, and refined the lowest. DFT tried 2 of its lowest paths, and a lower one may exist. Moves between sites are taken to be faster than the step.", "known_errors": ["Against 15 barriers of small molecules on Ru, Rh, Ir and NiAl, derived from measurements (three are those of functionals that match molecular beams, one of them RPBE), the mean absolute error was 0.41 eV (46% of the mean size) in rev-vdW-DF2, 0.50 (55%) in r²SCAN+rVV10, 0.35 (39%) in optB88-vdW and 0.16 (18%) in RPBE. On average rev-vdW-DF2 put the 7 from the gas 0.56 eV (77%) too low, the 5 splittings on the surface 0.29 eV (31%) too low and the 3 recombinations 0.28 eV (22%) too high. In rev-vdW-DF2, 29 differences between them of over 0.2 eV (0.87 on average) were 58% off, and 86% had the right sign. So rev-vdW-DF2 missed our pass mark (0.2 eV and 25%, with differences under 50% off and 85% right in sign). RPBE met it. Trends between faces are barely tested. No measured case had a halogen, a precursor or a large ligand, or was on Mo or a silicide.", "In all 26 whole reactions that were checked against tabulated enthalpies (of metal halides, carbonyls and RuO₄), all four methods put the way from the gaseous precursor to the film too far uphill, by a mean 1.6 to 1.9 eV a molecule (47% to 57% of the mean size). Their spread doesn't show this error, and how it's shared among the steps is unknown.", "That check is of clean faces. Among spectators only two values were checked, water's binding among O on Ru and CO's barrier to burning among O on Rh (with 0.44 of a layer, against the measured 0.5), and the mean absolute error was 0.18 eV (20% of the mean size) in rev-vdW-DF2, 0.33 (37%) in r²SCAN+rVV10, 0.18 (21%) in optB88-vdW and 0.27 (30%) in RPBE. These are too few for a pass.", "A lower arrangement may exist. A fragment that is no step's reactant has seldom had such a start.", "Of 161 random states and tops on covered faces, a search twice as long from another seed found one lower by over 0.1 eV for 29 (18%), by 1.12 eV at most, and only a higher one for 25. It found one for 1 of the 2 that had none.", "In 14 random cases with no spin in the narrower cells, VASP's r²SCAN+rVV10 gave the saddles' heights over their two ends within 0.008 eV of this program's on average (1.0% of their mean size), and 0.04 eV at worst."], "outcome": "The top is a saddle that was converged on DFT's forces, with a negative curvature along its mode. DFT relaxations from its two sides gave the structures before and after it. Those could stop at 0.05 eV/Å, so either may be a shelf and no true minimum. It's the highest point of a path of several stages, not all of which DFT followed. The reactants are still whole on both sides of this saddle, so it only changes how they're bound. A further search went on from there towards the products, and its top lies 0.94 eV lower in rev-vdW-DF2.", "top_above_the_reactants_eV": {"covered": {"rev-vdW-DF2": 0.11, "r²SCAN+rVV10": 0.11, "optB88-vdW": 0.12, "RPBE": 0.15, "range": "0.04 eV, 33% of their mean size (0.01 eV without RPBE)"}, "clean": {"rev-vdW-DF2": 0.55, "r²SCAN+rVV10": 0.61, "optB88-vdW": 0.54, "RPBE": 0.42}}, "top_above_the_free_molecule_eV": {"covered": {"rev-vdW-DF2": -0.35, "r²SCAN+rVV10": -0.29, "optB88-vdW": -0.45, "RPBE": 0.38, "range": "0.83 eV, 226% of their mean size (0.16 eV without RPBE)", "signs": "differ, but only by RPBE's"}, "clean": {"rev-vdW-DF2": -1.81, "r²SCAN+rVV10": -1.89, "optB88-vdW": -1.84, "RPBE": -0.71}}, "rise_of_the_top_from_the_clean_face_eV": {"rev-vdW-DF2": 1.47, "r²SCAN+rVV10": 1.6, "optB88-vdW": 1.39, "RPBE": 1.09, "range": "0.51 eV, 37% of their mean size (0.21 eV without RPBE)", "signs": "agree"}, "rates": {"about": "By transition-state theory, at kT/h over the highest in free energy of the top and the two sides, with no tunnelling, diffusion or count of equivalent paths. Where two fragments meet, a constant is per site, and is to be multiplied by both coverages. The adsorbate's atoms vibrate harmonically on a rigid slab, with imaginary modes and those under 50 cm⁻¹ raised to that, which understates the entropy of what is loosely bound. They leave out the layer's own vibrations and the entropy of its arrangements. The products apart have no energy here, so no rise to them is counted.", "°C": [200, 300, 400], "forward": {"rev-vdW-DF2_zero_point_change_to_the_top_eV": -0.02, "rev-vdW-DF2_prefactor_over_the_top_at_300_°C_per_s": "2.8e+12", "log10_rate_constant_per_s": {"rev-vdW-DF2": [11.5, 11.7, 11.8], "r²SCAN+rVV10": [11.5, 11.7, 11.8], "optB88-vdW": [11.4, 11.6, 11.7], "RPBE": [11.0, 11.3, 11.5], "range": [0.5, 0.4, 0.3], "range_without_RPBE": [0.1, 0.1, 0.1]}}, "from_the_gas": {"about": "Of an ideal gas that is trapped at every collision, and then either leaves or takes this step, on 15 sites a nm².", "collisions_per_site_and_s_at_10_Pa": [6200.0, 5600.0, 5200.0], "log10_chance_per_collision": {"rev-vdW-DF2": [-0.3, -0.6, -0.9], "r²SCAN+rVV10": [-0.7, -1.1, -1.3], "optB88-vdW": [0.0, -0.2, -0.3], "RPBE": [-7.8, -7.0, -6.3], "range": [7.8, 6.8, 6.0], "range_without_RPBE": [0.7, 0.9, 1.0]}}}, "in_rev-vdW-DF2": {"apart": {"Ti(CH3)Cl3*": "no bond to the slab"}, "along_the_path": {"before": {"eV_against_the_top_on_the_structures_mesh": -0.05, "parting_Ti1–Cl6_Å": 2.22, "bonded": "no bond to the slab"}, "top": {"eV_against_the_top_on_the_structures_mesh": 0.0, "parting_Ti1–Cl6_Å": 2.29, "bonded": "Cl to 1 Al"}, "after": {"eV_against_the_top_on_the_structures_mesh": -0.15, "parting_Ti1–Cl6_Å": 2.48, "bonded": "Ti to 1 Al; Cl to 1 Al"}}, "at_the_top": {"bonds_to_the_slab_Å": {"Cl6–Al(l)": [2.63]}, "own_bonds_Å": {"Ti1–C2": 2.06, "C2–H3": 1.1, "C2–H4": 1.1, "C2–H5": 1.1, "Ti1–Cl6": 2.29, "Ti1–Cl7": 2.2, "Ti1–Cl8": 2.23}, "bader_charge_e": -0.41, "bader_charges_e": {"Ti1": 1.82, "C2": -0.45, "H3": -0.0, "H4": 0.02, "H5": 0.03, "Cl6": -0.69, "Cl7": -0.52, "Cl8": -0.61}, "work_function_eV": {"the_layer_alone": 4.44, "with_it": 4.64}, "moment_of_the_cell_μB": 0.2, "wavenumbers_cm-1": "38i 13 20 27 39 45 72 89 105 111 128 153 303 383 412 475 494 525 1089 1338 1344 2895 2983 2996", "structure_Å": "Ti1 0.00 0.00 6.41; C2 -1.62 -1.25 6.18; H3 -1.78 -1.55 5.13; H4 -2.50 -0.69 6.54; H5 -1.47 -2.15 6.80; Cl6 -0.46 2.04 5.49; Cl7 0.05 0.28 8.59; Cl8 1.89 -0.96 5.73; Al(l) 0.01 1.84 2.91"}}, "notes": ["Ti(CH3)Cl3* is bound differently on the clean face (Ti to 4 Al and 1 Ti; C to 1 Al; Cl to 1 Al (×3)), so the two faces' values are of unlike states.", "Ti(CH3)Cl3* is taken as it lands from the gas, with no full bond from its Ti to the slab. A form with one may be much lower, and may be the one in which it lands on another face.", "The two faces' tops are bound in unlike ways, so their difference includes a change of path.", "In RPBE the reactant lies above the free molecule at this structure, so barriers and rates from that state mean little there."], "doubts": ["Some of these results are doubtful; see the notes after them."], "notes_on_the_results": {"doubts": ["The top has a moment, but r²SCAN+rVV10 would make the whole slab a magnet. So that method ran without spin, and its energy includes rev-vdW-DF2's change with spin, of -0.00 eV."]}, "run_times": ["a search for a fragment's layers with the learned potential PET-MAD (114 atoms): 3,559 s on 16 vCPUs (AMD EPYC).", "anneals by molecular dynamics, and relaxations with a learned potential, and not DFT (108 atoms): 106 s on one shared H100.", "relaxations with a learned potential, and not DFT (108 atoms): 1 s on one shared H100.", "rev-vdW-DF2 relaxation of a slab in our DFT code (108 atoms): 40 s on 16 vCPUs (AMD EPYC).", "rev-vdW-DF2 single point on a slab in our DFT code, with a search for lower electronic states, 4 runs (108 to 116 atoms): 25 to 504 s each on 16 vCPUs (AMD EPYC, Intel Xeon).", "a search for a fragment's poses with the learned potential PET-MAD (116 atoms): 544 s on 16 vCPUs (AMD EPYC).", "a search for a step's saddles with the learned potential PET-MAD, 2 runs (116 atoms): 1,419 to 2,320 s each on 16 vCPUs (Intel Xeon).", "rev-vdW-DF2 search for a saddle and its ends in our DFT code, with the learned potential PET-MAD choosing the steps, 2 runs (116 atoms): 1,674 to 2,604 s each on 16 vCPUs (AMD EPYC, Intel Xeon).", "r²SCAN+rVV10 single point on a slab in our DFT code, with a search for lower electronic states, 2 runs (108 to 116 atoms): 521 to 843 s each on 16 vCPUs (Intel Xeon).", "optB88-vdW single point on a slab in our DFT code, with a search for lower electronic states (108 atoms): 95 s on 16 vCPUs (Intel Xeon).", "RPBE single point on a slab in our DFT code, with a search for lower electronic states (108 atoms): 35 s on 16 vCPUs (AMD EPYC).", "rev-vdW-DF2 single point on a slab in our DFT code, with a search for lower electronic states (116 atoms): 257 s on 32 vCPUs (Intel Xeon).", "optB88-vdW single point on a slab in our DFT code, with a search for lower electronic states (116 atoms): 198 s on 32 vCPUs (Intel Xeon).", "RPBE single point on a slab in our DFT code, with a search for lower electronic states (116 atoms): 155 s on 32 vCPUs (AMD EPYC).", "rev-vdW-DF2 force constants of an adsorbate by finite differences in our DFT code, 2 runs (116 atoms): 1,101 to 1,211 s each on 16 vCPUs (Intel Xeon)."]}